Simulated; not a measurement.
{"formula": "SrMgAu2Si", "space_group": "I-4m2", "property": "orbital make-up of the electronic states", "method": {"name": "r²SCAN, with Löwdin's projections of the states", "program": "our DFT code", "known_error": "In our tests on 61 crystals, our DFT code and VASP agreed within 0.05 eV on a centre and 1 point on a share nine times in ten, but another choice of orbitals often changes a share by 10 to 60% of itself, and typically moves a centre by 0.1 eV, or by 0.3 for an early metal's d and 0.7 for a metal's p."}, "notes": ["Our DFT code projects the states on free atoms' orbitals, made orthogonal by Löwdin's method, and our own script averages over energy, so counts and shares are approximate.", "A shell's centre is the mean energy of the middle 80% of its filled states, over all its element's atoms, and its marks are the means around their 10% and 90% points. Its count includes its share of the bonds, so a formally empty shell has one too.", "Energies are from the Fermi level, and states are counted down to −12 eV, or −17 for Si 3p. A shell may have gaps between its marks, so its centre is a mean and needn't be a level. Weight in a distant band can pull a mark far out, and the centre too.", "Densities of states are of both spins, and are converged to about 5%, except beside narrow peaks and in dips. Those at the Fermi level are averaged over about 0.1 eV, so beside a steep edge they take in its tail.", "The rest of the states lies in shells that aren't named, such as most elements' outer s, or in no orbital, as between the atoms. Most metals' empty p shells aren't projected on, so their neighbours' counts and shares take in part of that weight.", "The empty d shell of Sr is projected on for the shares, and not for the counts.", "The d shell of Sr is wide enough to take in part of the neighbours' states, so its weight at the Fermi level can be too high.", "These states are calculated without spin–orbit coupling, which would split Au 5d."], "values": {"filled_shells": {"Au 5d": {"electrons_per_atom": 9.7, "centre_eV": -5.17, "lower_mark_eV": -6.0, "upper_mark_eV": -3.9}, "Si 3p": {"electrons_per_atom": 3.6, "centre_eV": -3.05, "lower_mark_eV": -6.3, "upper_mark_eV": -0.4}}, "states_at_the_fermi_level_per_eV_per_atom": 0.41, "mean_states_per_eV_per_atom_in_ranges_from_the_fermi_level": {"−1.5 to 0 eV": 0.45, "−0.3 to 0 eV": 0.44, "0 to 0.3 eV": 0.41, "0 to 1.5 eV": 0.33}, "shares_at_the_fermi_level_percent": {"Si 3p": 33, "Sr 4d": 25, "Au 5d": 9, "the rest": 32}, "states_at_the_fermi_level_per_eV_per_atom_of_its_element": {"Sr 4d": 0.52, "Au 5d": 0.095, "Si 3p": 0.68}}, "structure": {"cell": {"a": 4.384, "c": 11.262}, "sites": [["Sr", "2a", 0, 0, 0], ["Mg", "2c", 0, 0.5, 0.25], ["Au", "4e", 0, 0, 0.3753], ["Si", "2d", 0, 0.5, 0.75]], "relaxed_in": "r²SCAN", "starting_structure": "a calculated one from the Open Quantum Materials Database"}, "ground_state": {"method": "r²SCAN", "program": "our DFT code", "energy_above_hull_meV_per_atom": 99, "magnetic_order": "none"}, "notes_on_the_results": {"notes": ["Within 1.5 eV of the Fermi level the density of states, per eV and atom and averaged over about 0.1 eV, is highest (0.49) at −1.40 eV. Within 1.5 eV of the Fermi level it is lowest (0.26) at the upper end of that range."]}, "run_times": {"this_property": ["Our DFT code, r²SCAN single point with density of states, 2 runs (5 atoms, 9×9×9 k-mesh, 16×16×16 k-mesh for the density of states): 44 to 97 s each on 4 vCPUs.", "Of these, the runs added for the analysis of the shells (methods run: r²SCAN) used 6.5 vCPU-minutes.", "Of these, the runs added for the analysis of the Fermi level (methods run: r²SCAN) used 2.9 vCPU-minutes.", "A calculation may also rest on runs that weren't added for it."]}}